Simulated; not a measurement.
{"formula": "CsAuC2", "space_group": "P4/mmm", "property": "orbital make-up of the electronic states", "method": {"name": "r²SCAN, with Löwdin's projections of the states", "program": "our DFT code", "known_error": "In our tests on 61 crystals, our DFT code and VASP agreed within 0.05 eV on a centre and 1 point on a share nine times in ten, but another choice of orbitals often changes a share by 10 to 60% of itself, and typically moves a centre by 0.1 eV, or by 0.3 for an early metal's d and 0.7 for a metal's p."}, "notes": ["Our DFT code projects the states on free atoms' orbitals, made orthogonal by Löwdin's method, and our own script averages over energy, so counts and shares are approximate.", "A shell's centre is the mean energy of the middle 80% of its filled states, over all its element's atoms, and its marks are the means around their 10% and 90% points. Its count includes its share of the bonds, so a formally empty shell has one too.", "Energies are from the valence-band top, and states are counted down to −12 eV, or −17 for Cs 5p and C 2p. A shell may have gaps between its marks, so its centre is a mean and needn't be a level. Weight in a distant band can pull a mark far out, and the centre too.", "The shares of the highest filled and the lowest empty state are means over any states that are degenerate with them. Those within 0.3 eV can differ, since a flatter band nearby can outweigh that state.", "The empty d shell of Cs isn't projected on, so the other atoms' shares take in part of that weight.", "These states are calculated without spin–orbit coupling, which would split Au 5d and Cs 5p.", "The remaining notes are on the crystal's structure and ground state.", "In an intermetallic compound, boride, carbide or silicide of a transition metal, the gap in r²SCAN can be too wide as well as too narrow.", "With spin–orbit coupling a gap in r²SCAN is usually too narrow, so it needn't be nearer the real one than the gap without."], "caution": "Some of these results are doubtful; see the notes after them.", "values": {"filled_shells": {"Cs 5p": {"electrons_per_atom": 6.0, "centre_eV": -7.69, "lower_mark_eV": -7.9, "upper_mark_eV": -7.5}, "Au 5d": {"electrons_per_atom": 9.5, "centre_eV": -2.9, "lower_mark_eV": -5.1, "upper_mark_eV": -1.5}, "C 2p": {"electrons_per_atom": 3.3, "centre_eV": -2.92, "lower_mark_eV": -9.0, "upper_mark_eV": -0.5}}, "shares_within_0.3_eV_of_the_valence_band_top_percent": {"C 2p": 66, "Au 5d": 32, "the rest": 3}, "shares_within_0.3_eV_of_the_conduction_band_bottom_percent": {"C 2p": 47, "Au 5d": 1, "the rest": 52}, "shares_of_the_highest_filled_state_percent": {"C 2p": 67, "Au 5d": 31, "the rest": 2}, "shares_of_the_lowest_empty_state_percent": {"C 2p": 48, "the rest": 52}}, "structure": {"cell": {"a": 4.787, "c": 5.191}, "sites": [["Cs", "1a", 0, 0, 0], ["Au", "1d", 0.5, 0.5, 0.5], ["C", "2h", 0.5, 0.5, 0.1194]], "relaxed_in": "r²SCAN", "starting_structure": "a calculated one from the Materials Project"}, "ground_state": {"method": "r²SCAN", "program": "our DFT code", "energy_above_hull_meV_per_atom": 314, "magnetic_order": "none"}, "notes_on_the_results": {"notes": ["The highest energy at which Cs 5p holds most of the states is −7.43 eV, with no empty range between that and the next filled states.", "The rest of the states lies in shells that aren't named, such as most elements' outer s, or in no orbital, as between the atoms. At the conduction-band bottom it is so large that the named shells are a poor description. Most metals' empty p shells aren't projected on, so their neighbours' counts and shares take in part of that weight."]}, "run_times": {"this_property": ["Our DFT code, r²SCAN single point with density of states (4 atoms, 180 k-points, 1,584-point k-mesh for the density of states): 10 s on 4 vCPUs (AMD EPYC)."]}}